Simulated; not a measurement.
{"formula": "CeO2", "space_group": "Fm-3m", "property": "quasiparticle band gap", "method": {"name": "G₀W₀ from r²SCAN with the DFT code's correction for the incomplete basis, without phonons or spin–orbit coupling, but for the values that name the coupling", "program": "The DFT code, with the basis correction from", "known_error": "In our tests on 2 compounds of Ce, G₀W₀ from r²SCAN with the basis correction and the self-energy's diagonal alone was 0.5 eV (382%) wider than the one measured band gap, of 0.13 eV. It lay 0.07 eV below one measured optical gap (2%), which an exciton can lower. Spin–orbit coupling was included in those tests."}, "notes": ["For the gap with spin–orbit coupling, each band edge is moved as the coupling moves it in r²SCAN.", "Excitons absorb light below this gap: by some tens of meV in a covalent semiconductor, by up to several tenths of an eV in an oxide, and by 1 to 4 eV where molecular ions or separate groups, such as NO₂⁻ or VO₄³⁻, hold them.", "Coordinates of k are in the reciprocal axes of the conventional cell."], "structure": {"cell": {"a": 5.438}, "sites": [["Ce", "4a", 0, 0, 0], ["O", "8c", 0.25, 0.25, 0.25]], "relaxed_in": "r²SCAN", "starting_structure": "a measured one from the Crystallography Open Database"}, "values": {"band_gap_eV": 3.25, "gap_type": "indirect", "valence_top_at": "near k = (0.5, 0.5, 0)", "conduction_bottom_at": "L", "least_direct_gap_eV": 3.36, "least_direct_gap_at": "near k = (0.55, 0.55, 0)", "numerical_error_eV": 0.25, "quasiparticle_weight_at_valence_top": 0.71, "quasiparticle_weight_at_conduction_bottom": 0.59, "gap_between_the_same_states_in_r²SCAN_eV": 2.2, "gap_between_the_same_states_with_bare_exchange_eV": 18.5, "band_gap_with_spin_orbit_eV": 3.18, "least_direct_gap_with_spin_orbit_eV": 3.29}, "measured": ["Measured: band gap 3.19 eV.", "Measured: band gap 3.23 eV (fluorite, diffuse reflectance).", "Measured: smallest direct gap 3.37 eV (fluorite, powder, diffuse reflectance).", "Measured: smallest direct gap 3.27 eV (cubic fluorite, powder, UV-vis absorption)."], "ground_state": {"method": "r²SCAN", "program": "dft", "energy_above_hull_meV_per_atom": 0, "band_gap_eV": 2.2, "magnetic_order": "none"}, "notes_on_the_results": {"notes": ["On 128 k-points, with the screening and the empty bands cut off at 100 eV, G₀W₀'s gap is an unconverged 3.85 eV between the final edge states. Extrapolating the mesh, from 64 and 128 points, changes that by −0.02 eV. The DFT code's own correction for the incomplete basis, taken from two further runs on that finer mesh, one without it and one with it and with the program's own choice of bands and screening cutoff, changes it by −0.58 eV. The numerical error is about ±0.25 eV, mostly from the basis. The basis's share of that error isn't measured for this crystal, but is taken as 40% of the correction, and at least 0.25 eV.", "With a quasiparticle's weight this low, the one-step correction is unreliable.", "The compact f levels of Ce converge very slowly with the basis in GW, so where they form a band edge, the gap rests on the DFT code's correction for that basis, and may be off by a few tenths of an eV.", "An empty f level of Ce may form the conduction bottom.", "As is usual, this G₀W₀ takes only the self-energy's diagonal, and linearises the quasiparticle equation. The weights Z are from the runs without the basis correction.", "The DFT code gives the quasiparticle levels and their correction for the basis, and our own scripts extrapolate them in k-points and interpolate them onto a denser mesh of k-points."]}, "run_times": {"this_property": ["G₀W₀@r²SCAN quasiparticle energies with their ground state, 2 runs (3 atoms, 103 bands, 100 eV screening cutoff): 29 s (4×4×4 k-mesh) and 84 s (128 k-points) on 4 vCPUs (Intel Xeon).", "r²SCAN single point with band energies, 2 runs (3 atoms, 6×6×6 k-mesh): 1 s (bands at 3 k-points) and 4 s (bands at 8 k-points) on 4 vCPUs (Intel Xeon).", "G₀W₀@r²SCAN quasiparticle energies without the basis correction, with their ground state (3 atoms, 128 k-points, 103 bands, 100 eV screening cutoff): 16 s on 4 vCPUs (Intel Xeon).", "G₀W₀@r²SCAN quasiparticle energies with the basis correction, with their ground state (3 atoms, 128 k-points, 101 bands, 101 eV screening cutoff): 17 s on 4 vCPUs (Intel Xeon).", "r²SCAN+SOC single point with band energies (3 atoms, 6×6×6 k-mesh, with a search for the band edges): 26 s on 4 vCPUs (Intel Xeon).", "Together these used 12 vCPU-minutes."]}}